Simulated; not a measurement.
{"formula": "Na6BeO4", "space_group": "P6_3mc", "property": "Bader charges", "method": {"name": "r²SCAN, with Bader's analysis of the density", "program": "our DFT code", "known_error": "In our tests on over 100 crystals, our DFT code's and VASP's mean charges of an element differed by 0.01 e in the median, and by about 0.3 e at most, in perchlorates, where our DFT code's match a calculation with all the electrons."}, "notes": ["A Bader charge is not an oxidation state: in a salt it's usually smaller, and in an alloy it also counts how the atoms share the space.", "Our own script averages the atoms' charges, and gives any maximum of the density on a bond between two like atoms of a non-metal or metalloid to those atoms.", "The remaining notes are on the crystal's structure and ground state.", "The gap in r²SCAN is typically 20 to 30% too narrow, by our tests."], "values": {"mean_charges_e": {"Na": 0.83, "Be": 1.74, "O": -1.68}, "mean_basin_volumes_Å3": {"Na": 8.5, "Be": 1.5, "O": 18.7}}, "structure": {"cell": {"a": 7.203, "c": 5.677}, "sites": [["Na", "6c", 0.1448, 0.8552, 0], ["Na", "6c", 0.4672, 0.5328, 0.3223], ["Be", "2b", "1/3", "2/3", 0.716], ["O", "2b", "1/3", "2/3", 0.0134], ["O", "6c", 0.2018, 0.7982, 0.6157]], "relaxed_in": "r²SCAN", "starting_structure": "a calculated one from the Materials Project"}, "ground_state": {"method": "r²SCAN", "program": "our DFT code", "energy_above_hull_meV_per_atom": 26, "magnetic_order": "none"}, "run_times": {"this_property": ["Our DFT code, r²SCAN single point with Bader charges (22 atoms, 175 k-points): 37 s on 4 vCPUs (Intel Xeon)."]}}